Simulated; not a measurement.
{"formula": "YPdZn", "space_group": "Pnma", "property": "Bader charges", "method": {"name": "r²SCAN, with Bader's analysis of the density", "program": "our DFT code", "known_error": "In our tests on over 100 crystals, our DFT code's and VASP's mean charges of an element differed by 0.01 e in the median, and by about 0.3 e at most, in perchlorates, where our DFT code's match a calculation with all the electrons."}, "notes": ["A Bader charge is not an oxidation state: in a salt it's usually smaller, and in an alloy it also counts how the atoms share the space.", "Our own script averages the atoms' charges, and gives any maximum of the density on a bond between two like atoms of a non-metal or metalloid to those atoms.", "Electrons between the atoms, as in an electride, count as an atom's unless the density has a maximum there."], "values": {"mean_charges_e": {"Y": 1.68, "Pd": -1.47, "Zn": -0.22}, "mean_basin_volumes_Å3": {"Y": 15.7, "Pd": 25.1, "Zn": 17.4}}, "structure": {"cell": {"a": 6.978, "b": 4.13, "c": 8.08}, "sites": [["Y", "4c", 0.0444, 0.25, 0.1908], ["Pd", "4c", 0.2549, 0.25, 0.8836], ["Zn", "4c", 0.1387, 0.25, 0.5656]], "relaxed_in": "r²SCAN", "starting_structure": "a calculated one from the Materials Project"}, "ground_state": {"method": "r²SCAN", "program": "our DFT code", "energy_above_hull_meV_per_atom": 0, "magnetic_order": "none"}, "run_times": {"this_property": ["Our DFT code, r²SCAN single point with Bader charges (12 atoms, 400 k-points): 10 s on 16 vCPUs (AMD EPYC)."]}}